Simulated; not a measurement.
{"formula": "Mg2Co3Sb", "space_group": "R-3m", "property": "electric field gradients and quadrupole couplings", "method": {"name": "r²SCAN", "program": "dft", "known_error": "In our tests on 74 crystals, none a known magnet or with a U, 83 quadrupole couplings lay typically 10% from the measured ones, but small ones can be far off, and in four salts with nearly degenerate d orbitals Fe's Mössbauer splittings were mostly 1.6 to 3 times too large."}, "notes": ["The gradients are for atoms at rest. Vzz is the tensor's principal value of largest size. A coupling is the size of eQVzz/h, for the isotope's tabulated quadrupole moment Q (Stone, IAEA, INDC(NDS)-0833, 2021).", "Spin–orbit coupling is left out, which can move the gradients at and beside Sb. In our tests it moved some heavy elements' by next to nothing, and Bi's in Bi₂Se₃ by over half.", "The gradients are those of the magnetic state, whose order, uneven filling of the orbitals or slight distortion can give a site a gradient or an asymmetry that the structure's symmetry forbids. Where it makes a site's atoms differ, the largest is given. An NQR line leaves out the hyperfine field of that order, which would split it.", "The remaining notes are on the crystal's structure and ground state.", "r²SCAN puts the magnetic metals Cr, Fe and Co too low in energy beside many of their compounds, so one that has been made can seem unstable, most of all where that element is among its competing phases.", "r²SCAN can give a metal moments that are too large, or that the real one lacks, and can choose the wrong order."], "caution": "Some of these results are doubtful; see the notes after them.", "values": {"sites": {"Mg": {"Vzz_1e21_V_per_m2": -0.83, "asymmetry": 0.0, "isotope": "25Mg", "quadrupole_coupling_size_MHz": 4.0, "highest_NQR_line_MHz": 1.2}, "Co": {"Vzz_1e21_V_per_m2": -2.93, "asymmetry": 0.6, "isotope": "59Co", "quadrupole_coupling_size_MHz": 29.7, "highest_NQR_line_MHz": 6.13}, "Sb": {"Vzz_1e21_V_per_m2": -9.78, "asymmetry": 0.0, "Vzz_axis": "along c", "isotope": "121Sb", "quadrupole_coupling_size_MHz": 128, "highest_NQR_line_MHz": 38.5}}}, "structure": {"cell": {"a": 5.032, "c": 12.588}, "sites": [["Mg", "6c", 0, 0, 0.3846], ["Co", "9d", 0.5, 0, 0.5], ["Sb", "3a", 0, 0, 0]], "relaxed_in": "r²SCAN", "starting_structure": "a guess, made by putting other elements into a structure that a learned potential had relaxed, and scaling its cell"}, "ground_state": {"method": "r²SCAN", "program": "dft", "energy_above_hull_meV_per_atom": 223, "magnetic_order": "antiferromagnetic"}, "notes_on_the_results": {"notes": ["By Löwdin's projections, Sb's p orbital along the axis of Vzz holds 1.33 electrons, and the two across it 1.41 each on average. These counts move charge from anions to cations, so they compare only between sites with like neighbours, and to about 0.03 electron. In our tests an imbalance of under 0.2 electron followed the gradient poorly.", "At Mg and Co, a coarser mesh of k-points may change the gradient by up to a quarter, or by 0.04 × 10²¹ V/m² where it is small."]}, "run_times": {"this_property": ["r²SCAN single point with electric field gradients, 2 runs (12 atoms, spin-polarised): 19 s (500 k-points) and 35 s (1,323 k-points) on 16 vCPUs (AMD EPYC).", "r²SCAN single point (12 atoms, 512 k-points, spin-polarised): 30 s on 16 vCPUs (AMD EPYC).", "Together these used 22 vCPU-minutes."]}}